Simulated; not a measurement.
{"formula": "Ba2ZnUO6", "space_group": "Fm-3m", "property": "Seebeck coefficient against doping and temperature", "of": {"carriers": "holes"}, "method": {"name": "Boltzmann equation at a constant relaxation time, on r²SCAN's bands with spin–orbit coupling", "program": "The DFT code and BoltzTraP2 26.3.1", "known_error": "In our only tests with gaps over 1 eV in r²SCAN, on three oxides and TiCoSb, whose gaps reach 2.2 eV, it fell short of all 14 measured coefficients, typically by a third."}, "notes": ["BoltzTraP2 interpolated the bands from 58 k-points that symmetry leaves distinct, and misses further points near the edges by about 1 meV.", "Each mass is that of one parabolic band with as many holes and the same conductivity or Seebeck coefficient. Those are of the holes alone, and count the undoped crystal's own among them.", "While one sign of carrier conducts, the coefficient depends on how the relaxation time changes with energy, and not on its length. The second set of values has scattering in proportion to the density of states, which in doped crystals missed measurements by more, nearly always falling short, and sometimes had the wrong sign.", "Doping only moves the Fermi level in the static crystal's bands, which is crude at 10²¹ per cm³. Phonon drag and polarons are left out, and whether the crystal can be so doped or so heated isn't calculated.", "The remaining notes are on the crystal's structure and ground state.", "Where empty 5f levels set the gap, that in r²SCAN can be far narrower than a hybrid functional's, and we haven't tested it against measurement.", "With spin–orbit coupling a gap in r²SCAN is usually too narrow, so it needn't be nearer the real one than the gap without."], "caution": "Some of these results are doubtful; see the notes after them.", "structure": {"cell": {"a": 8.398}, "sites": [["Ba", "8c", 0.25, 0.25, 0.25], ["Zn", "4a", 0, 0, 0], ["U", "4b", 0.5, 0.5, 0.5], ["O", "24e", 0.2523, 0, 0]], "relaxed_in": "r²SCAN", "starting_structure": "a calculated one from the Materials Project"}, "values": {"net_doping_per_cm3": [1e+18, 1e+19, 1e+20, 1e+21], "seebeck_coefficient_microvolt_per_K": {"300 K": [666, 468, 275, 113], "600 K": [759, 560, 363, 175], "900 K": [796, 598, 400, 204]}, "seebeck_coefficient_with_scattering_by_density_of_states_microvolt_per_K": {"300 K": [603, 406, 214, 62], "600 K": [704, 506, 310, 135], "900 K": [760, 563, 366, 179]}, "conductivity_over_relaxation_time_1e18_per_ohm_m_s": {"300 K": [0.019, 0.19, 1.8, 16], "600 K": [0.016, 0.16, 1.6, 15], "900 K": [0.014, 0.14, 1.4, 13]}, "undoped_seebeck_coefficient_microvolt_per_K": {"900 K": 992}, "undoped_seebeck_coefficient_with_scattering_by_density_of_states_microvolt_per_K": {"900 K": 958}, "undoped_conductivity_over_relaxation_time_1e18_per_ohm_m_s": {"900 K": 0.0014}, "undoped_carriers_of_each_sign_per_cm3": {"900 K": 1e+17}, "fermi_level_below_the_valence_band_top_eV": {"300 K": [-0.14, -0.08, -0.01, 0.08], "600 K": [-0.33, -0.21, -0.09, 0.05], "900 K": [-0.55, -0.37, -0.19, 0.01]}, "conductivity_mass_in_electron_masses": {"300 K": [1.5, 1.5, 1.5, 1.7], "600 K": [1.8, 1.8, 1.8, 1.9], "900 K": [2.0, 2.0, 2.1, 2.2]}, "seebeck_mass_in_electron_masses": {"300 K": [3.8, 3.8, 3.9, 4.2], "600 K": [3.9, 3.9, 3.9, 3.9], "900 K": [3.5, 3.5, 3.5, 3.3]}, "highest_power_factor_over_relaxation_time_1e10_W_per_m_K2_s": {"300 K": 21, "600 K": 45, "900 K": 54}, "doping_at_that_power_factor_per_cm3": {"300 K": 9e+20, "600 K": 1e+21, "900 K": 1e+21}, "seebeck_coefficient_at_that_power_factor_microvolt_per_K": {"300 K": 120, "600 K": 175, "900 K": 204}, "gap_of_these_bands_eV": 1.63}, "ground_state": {"method": "r²SCAN", "program": "dft", "energy_above_hull_meV_per_atom": 5, "magnetic_order": "none"}, "notes_on_the_results": {"notes": ["The bands have a gap of 1.63 eV, against a gap of 1.95 eV without spin–orbit coupling. r²SCAN puts empty f bands too low and filled ones too high, so these results would be unreliable if the narrow f bands of U lay near a band edge, which this calculation doesn't tell.", "Within 0.3 eV of their top, the valence bands have maxima at L (4 valleys). Valleys with a barrier of under 15 meV between them count as one.", "The undoped values hang on the gap, and the coefficient above all on the assumption that electrons and holes have the same relaxation time. At 900 K the coefficient can be tens of μV/K off, since the sums count no state over 18 kT from the Fermi level. At 300 and 600 K the gap is too wide for the sums to give them.", "The highest power factor is sought among the dopings of 10¹⁷ to 10²¹ per cm³ that give the coefficient the carriers' own sign, and leave the Fermi level within 0.5 eV of the gap. At 600 and 900 K it is still rising at one of those limits."]}, "run_times": {"this_property": ["r²SCAN+SOC single point with band energies, 2 runs (10 atoms, 4×4×4 k-mesh): 9 s (bands at 20 k-points) and 18 s (bands at 74 k-points) on 16 vCPUs (AMD EPYC).", "BoltzTraP2, band interpolation and Boltzmann transport (10 atoms, 8 bands, 58 irreducible k-points): 5 s on 4 vCPUs (AMD EPYC).", "BoltzTraP2, band interpolation and search for valleys (10 atoms, 8 bands, 58 irreducible k-points): 3 s on 4 vCPUs (AMD EPYC).", "Together these used 7.7 vCPU-minutes."]}}